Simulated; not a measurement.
{"formula": "Zn2AuGaTe4", "space_group": "I-42m", "property": "large polarons", "method": {"name": "r²SCAN+rVV10, by Fröhlich's model and Feynman's solution of it, from the band masses, the Born charges and the vibrations at Γ, with the response to a field in r²SCAN", "program": "dft", "known_error": "In our tests on six simple semiconductors and halides, the electrons' coupling lay within 20% of the value that follows from measurements in five (listed by Devreese, arXiv:cond-mat/0004497) and was half of it in CuCl (whose measured phonon we took from memory), and holes, edges of d or f bands and compounds of Pb, Bi or Po weren't tested."}, "notes": ["Spin–orbit coupling is left out. Where an edge is made of the levels of Au or Te, other than s levels, it can change that carrier's mass severalfold, and the other values change with the mass.", "Masses are in electron masses, at the polar phonons' energy from each band edge, and α is the Fröhlich coupling. The model leaves out short-range forces, which can trap a carrier whatever its α.", "The remaining notes are on the crystal's structure and ground state.", "Without spin–orbit coupling, a narrow gap in r²SCAN+rVV10 of a compound of Sb, Te, Hg or Tl can be too wide as well as too narrow.", "With spin–orbit coupling a gap in r²SCAN+rVV10 is usually too narrow, so it needn't be nearer the real one than the gap without."], "caution": "Some of these results are doubtful; see the notes after them.", "structure": {"cell": {"a": 6.161, "c": 12.129}, "sites": [["Au", "2a", 0, 0, 0], ["Zn", "4d", 0, 0.5, 0.25], ["Ga", "2b", 0, 0, 0.5], ["Te", "8i", 0.2562, 0.2562, 0.1274]], "relaxed_in": "r²SCAN+rVV10", "starting_structure": "a guess, made by putting other elements into a known structure and scaling its cell"}, "values": {"electron_frohlich_coupling": 0.126, "electron_polaron_binding_meV": 2.8, "electron_polaron_mass_m_e": 0.07, "hole_frohlich_coupling": 0.325, "hole_polaron_binding_meV": 7.3, "hole_polaron_mass_m_e": 0.51, "mean_longitudinal_polar_phonon_meV": 22}, "ground_state": {"method": "r²SCAN+rVV10", "program": "dft", "energy_above_hull_meV_per_atom": 32, "magnetic_order": "none"}, "notes_on_the_results": {"notes": ["ε∞ is 10.37 and ε₀ is 12.9, and 1/ε∞ − 1/ε₀, as a mean over directions, is 0.0192. The longitudinal polar modes that screen most lie between 15 and 27 meV.", "Electrons, at Γ: the conductivity mass is 0.068, and α uses ⟨√m⟩² = 0.068. Summed over the polar modes, α is 0.13, and with a mean phonon of 22 meV the length √(ħ/2mω) is 49.8 Å. The polaron is bound by 2.8 meV, and its mass is 0.070.", "Holes, at Γ: the conductivity mass is 0.48, and α uses ⟨√m⟩² = 0.46, over 3 bands. Summed over the polar modes, α is 0.33, and with a mean phonon of 22 meV the length √(ħ/2mω) is 19.3 Å. The polaron is bound by 7.3 meV, and its mass is 0.51. By direction and band, the masses run from about 0.060 to 1.7 or more, so one mass stands for them only roughly.", "With so narrow a calculated gap, ε∞ and a light band's mass can be far off, and the polarons' values with them."]}, "run_times": {"this_property": ["r²SCAN+rVV10 finite-difference Γ-point phonons with their ground state (8 atoms, 5×5×5 k-mesh): 56 s on 16 vCPUs (AMD EPYC).", "r²SCAN DFPT permittivity and Born charges with their ground state (8 atoms, 5×5×5 k-mesh, 7×7×7 k-mesh for the density and further k-points of its own for the field's response): 95 s on 16 vCPUs (AMD EPYC).", "r²SCAN+rVV10 single point with band energies (8 atoms, 5×5×5 k-mesh, bands at 49 k-points): 21 s on 4 vCPUs (AMD EPYC).", "Together these used 42 vCPU-minutes."]}}